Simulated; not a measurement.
{"formula": "ErTc2", "space_group": "P6_3/mmc", "property": "electric field gradients and quadrupole couplings", "method": {"name": "r²SCAN", "program": "our DFT code", "known_error": "In our tests on 74 crystals, 83 quadrupole couplings of various elements lay typically 10% from the measured ones, and within 25% four times in five, though small ones can be far off."}, "notes": ["The gradients are for atoms at rest. Vzz is the tensor's principal value of largest size. A coupling is the size of eQVzz/h, for the isotope's tabulated quadrupole moment Q (Stone, IAEA, INDC(NDS)-0833, 2021). A site's number counts its element's sites in the structure's order.", "In our tests on five metals of lanthanides with 4f in the core, each relaxed in both codes, our DFT code's and VASP's gradients at atoms other than the lanthanide and Pt differed by up to a quarter, and small ones and their asymmetries by more.", "Any hyperfine field from the 4f moments of Er is left out.", "The remaining notes are on the crystal's structure and ground state.", "Er is calculated as trivalent, with its 4f electrons held in the core, so their moment and levels are left out. Its PAW file is pslibrary's, regenerated with an added f projector that was set by agreement with VASP."], "caution": "Some of these results are doubtful; see the notes after them.", "values": {"sites": {"Er": {"Vzz_1e21_V_per_m2": null}, "Tc1": {"Vzz_1e21_V_per_m2": -7.97, "asymmetry": 0.0, "Vzz_axis": "along c", "isotope": "99Tc", "quadrupole_coupling_size_MHz": 24.9, "highest_NQR_line_MHz": 4.14}, "Tc2": {"Vzz_1e21_V_per_m2": -2.63, "asymmetry": 0.84, "Vzz_axis": "at right angles to c", "isotope": "99Tc", "quadrupole_coupling_size_MHz": 8.19, "highest_NQR_line_MHz": 1.28}}}, "structure": {"cell": {"a": 5.314, "c": 8.801}, "sites": [["Er", "4f", "1/3", "2/3", 0.0629], ["Tc", "2a", 0, 0, 0], ["Tc", "6h", 0.8285, 0.657, 0.25]], "relaxed_in": "r²SCAN", "starting_structure": "a calculated one from the Materials Project"}, "ground_state": {"method": "r²SCAN", "program": "our DFT code", "energy_above_hull_meV_per_atom": 0, "magnetic_order_without_4f_moments": "none"}, "notes_on_the_results": {"notes": ["In 10²¹ V/m², Vzz comes out as +1.01 (asymmetry 0.00) at Er. That isn't given as a value, since the 4f electrons are frozen as a round shell, which leaves out their own gradient.", "At Tc2, a coarser mesh of k-points changes the gradient by 20%.", "By Löwdin's projections, Tc1's d orbitals hold 6.13 electrons, and dxy + dx²−y² − (dxz + dyz)/2 − dz² is +0.15, with z along the axis of Vzz; Tc2's d orbitals hold 6.12 electrons, and dxy + dx²−y² − (dxz + dyz)/2 − dz² is +0.16, with z along the axis of Vzz. These counts move charge from anions to cations, so they compare only between sites with like neighbours, and to about 0.03 electron. A positive imbalance makes Vzz more positive, but uneven p orbitals, which aren't counted, often outweigh it.", "Where the asymmetry is near 1, Vzz's sign and axis say little."]}, "run_times": {"this_property": ["Our DFT code, r²SCAN single point with electric field gradients (12 atoms, 1,152 k-points): 11 s on 16 vCPUs (AMD EPYC).", "Our DFT code, r²SCAN single point with electric field gradients (12 atoms, 600 k-points): 22 s on 4 vCPUs (AMD EPYC).", "Our DFT code, r²SCAN single point (12 atoms, 600 k-points): 33 s on 4 vCPUs (AMD EPYC).", "Together these used 6.6 vCPU-minutes."]}}